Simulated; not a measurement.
{"formula": "CaB2C2", "space_group": "I4/mcm", "property": "point defect", "of": {"defect": "interstitial Ca"}, "method": {"name": "HSE06 supercell at one k-point, with the atoms held where r²SCAN left them after a search in PBEsol, and corrected for its size", "program": "VASP 6.6.1, with our DFT code for the band gap and the permittivities, and pydefect 0.10.1 for the correction", "known_error": "This sort of defect wasn't checked systematically, but donors' levels deeper than 0.1 eV were 0.3 eV from measured ones on average, and anion vacancies' 0.5 eV."}, "notes": ["Charges from +2 to 0 were calculated, in a supercell of 80 atoms whose images lie 10.6 Å apart. There, at one mean-value k-point, away from Γ, VASP relaxed six defect structures with PBEsol, and then, with r²SCAN, the best at each charge that the defect held. A relaxation stops, often at its first step in the second functional, once it is predicted to gain under 4 meV more in the first or 8 meV in the second, and that gain is counted. One that runs out of steps may have up to 50 meV left. The size correction (after Kumagai and Oba) uses a static permittivity of 16 to 20 by axis.", "Only its likeliest places were calculated, so a lower one may have been missed. Only the nearest neighbours are listed, so longer bonds may be left out.", "A shallow level's depth isn't the hybrid's own, since the model takes its mass and permittivity from the study in r²SCAN."], "caution": "Some of these results are doubtful; see the notes after them.", "values": {"host_band_gap_eV": 1.0, "stable_charges": [2, 1, 0], "further_charges_may_be_stable": true, "transition_levels": [{"charges": "+2/+1", "above_valence_band_eV": 0.9, "below_conduction_band_eV": 0.1, "kind": "shallow donor"}, {"charges": "+1/0", "above_valence_band_eV": 0.97, "below_conduction_band_eV": 0.03, "kind": "shallow donor"}]}, "structure": {"cell": {"a": 5.346, "c": 7.391}, "sites": [["Ca", "4a", 0, 0, 0.25], ["B", "8h", 0.1385, 0.6385, 0], ["C", "8h", 0.3404, 0.8404, 0]], "relaxed_in": "r²SCAN", "starting_structure": "a calculated one from the Materials Project"}, "ground_state": {"method": "r²SCAN", "program": "our DFT code", "energy_above_hull_meV_per_atom": 0, "magnetic_order": "none"}, "notes_on_the_results": {"notes": ["VASP then ran HSE06 on two of the defect's structures and on the perfect cell, with the atoms held. Those are the states that were stable in r²SCAN or might become so, and the hybrid hasn't tested any other charge. The valence-band top is the perfect cell's highest level, moved by r²SCAN's step from its k-point to the true top, and the gap of 1.0 eV is HSE06's by our DFT code.", "As the Fermi level rises through the gap, the defect's charge goes from +2 to +1, then 0. (+2/+1) is shallow: no deeper state of its electron was found, and a hydrogen-like model with a calculated band mass of 0.64 free-electron masses binds it by roughly 0.099 eV. (+1/0) is shallow: no deeper state of its electron was found, and a hydrogen-like model with a calculated band mass of 0.64 free-electron masses binds it by roughly 0.025 eV. No negative state was found to be stable in the gap.", "Counting from the valence-band top, the study from r²SCAN's energies, in the same gap, has (+2/+1) shallow, about 0.099 eV from the conduction-band bottom by a hydrogen-like model; (+1/0) shallow, about 0.025 eV from the conduction-band bottom by a hydrogen-like model.", "At a charge of +2, it has 4 B at 2.38 Å, 4 C at 2.41 Å and 4 Ca at 2.89 Å.", "In HSE06 some of the charge is in a band at a charge of +1, so that state is left out.", "No run was made at a negative charge, since the search stops where PBEsol shows no level of the defect's own for more electrons, so such a state isn't ruled out.", "These further numbers aren't settled. A state at a charge of +1 isn't counted, since some of the charge is in a band. If it is counted, then by HSE06's own states, at +2 and +1, (+2/+1) lies 0.08 eV below the conduction-band bottom. The energy of so spread an electron depends on the cell. At its one k-point, the perfect crystal's lowest empty level lies 0.49 eV above the conduction-band bottom, and the electron gains up to 0.15 eV by exchange with itself.", "The remaining notes are on the crystal's structure and ground state.", "At its size, the gap in r²SCAN is typically 20 to 40% too narrow, by our tests, and can be under half the real one."]}, "run_times": {"this_property": ["Our DFT code, r²SCAN single point (10 atoms, 5×5×5 k-mesh): 6 s on 4 vCPUs (AMD EPYC).", "Our DFT code, HSE06 single point with band energies (10 atoms, 5×5×5 k-mesh, bands at 6 k-points): 40 s on 16 vCPUs (AMD EPYC).", "Our DFT code, r²SCAN single point with band energies (10 atoms, 6×6×6 k-mesh, bands at 4 k-points): 8 s on 4 vCPUs (AMD EPYC).", "Our DFT code, r²SCAN DFPT Γ-point phonons, permittivity and Born charges with their ground state (10 atoms, 192 k-points, 9×9×9 k-mesh for the density and further k-points of its own for the field's response): 22 s on 16 vCPUs (AMD EPYC).", "pydefect, finite-size charge corrections, 7 runs: 2 s each on 4 vCPUs (AMD EPYC), summing to 14 s.", "Its runs, timed or not, include those on the perfect crystal, and the semilocal search for the defect's structures."]}}